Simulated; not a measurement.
{"formula": "Mg4Rh2PdAu", "space_group": "R-3m", "property": "Bader charges", "method": {"name": "r²SCAN, with Bader's analysis of the density", "program": "our DFT code", "known_error": "In our tests on over 100 crystals, our DFT code's and VASP's mean charges of an element differed by 0.01 e in the median, and by about 0.3 e at most, in perchlorates, where our DFT code's match a calculation with all the electrons."}, "notes": ["A Bader charge is not an oxidation state: in a salt it's usually smaller, and in an alloy it also counts how the atoms share the space.", "Our own script averages the atoms' charges, and gives any maximum of the density on a bond between two like atoms of a non-metal or metalloid to those atoms.", "Electrons between the atoms, as in an electride, count as an atom's unless the density has a maximum there.", "The values leave out spin–orbit coupling."], "structure": {"cell": {"a": 4.431, "c": 21.706}, "sites": [["Mg", "6c", 0, 0, 0.123], ["Mg", "6c", 0, 0, 0.3731], ["Rh", "6c", 0, 0, 0.2489], ["Pd", "3a", 0, 0, 0], ["Au", "3b", 0, 0, 0.5]], "relaxed_in": "r²SCAN", "starting_structure": "a calculated one from the Alexandria database"}, "values": {"mean_charges_e": {"Mg": 1.59, "Rh": -1.54, "Pd": -1.58, "Au": -1.72}, "mean_basin_volumes_Å3": {"Mg": 5.3, "Rh": 25.0, "Pd": 24.9, "Au": 27.1}}, "ground_state": {"method": "r²SCAN", "program": "our DFT code", "energy_above_hull_meV_per_atom": 8, "magnetic_order": "none"}, "run_times": {"this_property": ["Our DFT code, r²SCAN single point with Bader charges (8 atoms, 864 k-points): 23 s on 4 vCPUs (AMD EPYC)."]}}